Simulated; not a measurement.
{"formula": "Ba3La3Cu6O14", "space_group": "Fmm2", "property": "magnetic ground state among collinear orders", "method": {"name": "r²SCAN", "program": "dft", "known_error": "On oxides and halides that come out as metals without a U in our tests, it told rightly whether a magnet has a net moment or is an antiferromagnet in 25 of 44, and gave moments to 32 of 38 that have no magnetic order. Its competing phases and elements may have used any of our builds. Put on one zero, their energies agreed within 0.13 meV per atom in nine of ten, but about one magnetic run in fifty ended in another state."}, "notes": ["The moments are spins alone, and a site's is that within a sphere whose radius is about 0.4 of its atom's shortest bond.", "A label such as Cu2 counts that element's sites, in the structure's order.", "r²SCAN binds monovalent Cu in oxides too weakly against divalent Cu and the metal, by about 0.1 eV for each Cu atom in our test against measurement. So it makes Cu₂O unstable against CuO and Cu, though the real one is stable.", "Without a U, r²SCAN can turn an insulating oxide or halide with moments into a metal.", "r²SCAN can give a metal moments that are too large, or that the real one lacks, and can choose the wrong order."], "caution": "Some of these results are doubtful; see the notes after them.", "values": {"magnetic_order": "antiferromagnetic", "kind_of_order_is_decided_in_this_method": true, "net_moment_μB_per_formula_unit": 0.0, "site_moments_μB": {"Cu2": [0.49, -0.49], "Cu3": [0.5, -0.5]}, "list_of_orders": [{"order": "the ground state's order (spins opposed in all of the Cu2–Cu3 pairs at 3.58 Å, all of the Cu2–Cu2 pairs at 3.85 Å, all of the Cu3–Cu3 pairs at 3.85 Å, all of the Cu2–Cu2 pairs at 3.92 Å and all of the Cu3–Cu3 pairs at 3.92 Å)", "energy_meV_per_magnetic_atom": -59}, {"order": "spins opposed in none of the Cu2–Cu3 pairs at 3.58 Å, all of the Cu2–Cu2 pairs at 3.85 Å, all of the Cu3–Cu3 pairs at 3.85 Å, all of the Cu2–Cu2 pairs at 3.92 Å and all of the Cu3–Cu3 pairs at 3.92 Å", "energy_meV_per_magnetic_atom": -58}, {"order": "parallel spins on Cu3 with Cu2 opposed (0.2 μB on only half of the Cu)", "energy_meV_per_magnetic_atom": -3.5}, {"order": "no moments", "energy_meV_per_magnetic_atom": 0}]}, "structure": {"cell": {"a": 7.709, "b": 7.852, "c": 23.353}, "sites": [["Ba", "4a", 0, 0, 0], ["Ba", "4a", 0, 0, 0.1808], ["Ba", "4a", 0, 0, 0.5019], ["La", "4a", 0, 0, 0.3403], ["La", "4a", 0, 0, 0.6819], ["La", "4a", 0, 0, 0.8406], ["Cu", "8b", 0.25, 0.25, 0.0927], ["Cu", "8b", 0.25, 0.25, 0.2637], ["Cu", "8b", 0.25, 0.25, 0.4169], ["O", "8b", 0.25, 0.25, 0.014], ["O", "8b", 0.25, 0.25, 0.1717], ["O", "8c", 0, 0.2419, 0.7687], ["O", "8c", 0, 0.2487, 0.4058], ["O", "8d", 0.2158, 0, 0.5987], ["O", "8d", 0.249, 0, 0.7706], ["O", "8d", 0.2506, 0, 0.407]], "relaxed_in": "r²SCAN", "starting_structure": "a calculated one from the Materials Project"}, "ground_state": {"method": "r²SCAN", "program": "dft", "energy_above_hull_meV_per_atom": 12}, "notes_on_the_results": {"notes": ["By their coarse meshes of k-points, the list's energies can be several meV off.", "Spins are opposed in all of the Cu2–Cu3 pairs at 3.58 Å and in all of the Cu2–Cu2 pairs at 3.85 Å. The pairs that O bridges at over 140° are Cu–O–Cu at 3.85 Å (165 to 172°) and 3.93 Å (167 to 171°), all opposed.", "This is the lowest state found from nine collinear starts. The list's distances and energies, per magnetic atom, are from rougher runs with fewer k-points, on the structure relaxed from parallel spins. With the two compared states relaxed and with the full k-points, this state lies 58 meV per magnetic atom below the state without moments. The list leaves out further states, from −2.2 up. The atoms that count as magnetic here are 2/3 of the Cu."]}}